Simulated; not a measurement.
{"series": "Ions by the loss of OMe from PHₙ(OMe), in the gas", "what_changes": "the number of H ligands, n", "about": "These values are gathered from the members' own records, and the series may have further members that aren't given here. A pair of members is compared in the methods that have both. The methods disagree on it if two put it in opposite orders, each by more than any stated margin, and it's otherwise too close to tell if one is within that margin. Signs are counted likewise. A percentage is null where the mean size is within the margin. Agreement between methods doesn't show that they're right.", "quantities": [{"quantity": "the threshold at 0 K of dissociative attachment, with the electron on what is lost, in eV", "methods_and_checks": ["A threshold is the least energy that an electron has to bring for the parts at rest, with no barrier or resonance calculated, and a negative one means that the step gives out energy. Single points in PySCF, in a triple-zeta basis with diffuse functions (quadruple zeta for CCSD(T)), on ωB97X-D3(BJ) structures, with a shared spin–orbit shift and, unless the value is vertical, zero-point energy. A member may never have been made. Each ion has the lowest form that any start reached. Other isomers weren't searched for, and may lie lower. Thresholds of attachment aren't checked against measurements."], "members": [{"member": "e⁻ + P(OMe) → P + OCH3⁻", "ωB97M-V": 1.85, "PBE0-D3(BJ)": 1.84, "r²SCAN-D4": 1.8, "B2GP-PLYP-D3(BJ)": 1.77, "CCSD(T)": 1.66}, {"member": "e⁻ + PH(OMe) → PH + OCH3⁻", "ωB97M-V": 1.91, "PBE0-D3(BJ)": 1.82, "r²SCAN-D4": 1.76, "B2GP-PLYP-D3(BJ)": 1.82, "CCSD(T)": 1.78}, {"member": "e⁻ + PH2(OMe) → PH2 + OCH3⁻", "ωB97M-V": 1.91, "PBE0-D3(BJ)": 1.79, "r²SCAN-D4": 1.66, "B2GP-PLYP-D3(BJ)": 1.83, "CCSD(T)": 1.84}], "agreement": {"margin": 0.05, "all methods": {"on_each_member's_sign": {"agree": 3, "disagree": 0}, "on_each_pair's_order": {"agree": 0, "disagree": 2, "too_close_to_tell": 1}}, "PBE0-D3(BJ) against ωB97M-V": {"on_each_member's_sign": {"agree": 3, "disagree": 0}, "on_each_pair's_order": {"agree": 0, "disagree": 0, "too_close_to_tell": 3}, "mean_difference": -0.0733, "mean_absolute_difference_as_percent_of_the_mean_size": 3.9, "mean_absolute_difference_in_changes_between_members_as_percent_of_their_mean_size": null}, "r²SCAN-D4 against ωB97M-V": {"on_each_member's_sign": {"agree": 3, "disagree": 0}, "on_each_pair's_order": {"agree": 0, "disagree": 1, "too_close_to_tell": 2}, "mean_difference": -0.15, "mean_absolute_difference_as_percent_of_the_mean_size": 7.9, "mean_absolute_difference_in_changes_between_members_as_percent_of_their_mean_size": null}, "B2GP-PLYP-D3(BJ) against ωB97M-V": {"on_each_member's_sign": {"agree": 3, "disagree": 0}, "on_each_pair's_order": {"agree": 1, "disagree": 0, "too_close_to_tell": 2}, "mean_difference": -0.0833, "mean_absolute_difference_as_percent_of_the_mean_size": 4.4, "mean_absolute_difference_in_changes_between_members_as_percent_of_their_mean_size": null}, "CCSD(T) against ωB97M-V": {"on_each_member's_sign": {"agree": 3, "disagree": 0}, "on_each_pair's_order": {"agree": 2, "disagree": 0, "too_close_to_tell": 1}, "mean_difference": -0.13, "mean_absolute_difference_as_percent_of_the_mean_size": 6.9, "mean_absolute_difference_in_changes_between_members_as_percent_of_their_mean_size": null}}}, {"quantity": "the threshold at 0 K of dissociative ionisation, in eV", "methods_and_checks": ["A threshold is the least energy that an electron has to bring for the parts at rest, with no barrier or resonance calculated, and a negative one means that the step gives out energy. Single points in PySCF, in a triple-zeta basis with diffuse functions (quadruple zeta for CCSD(T)), on ωB97X-D3(BJ) structures, with a shared spin–orbit shift and, unless the value is vertical, zero-point energy. A member may never have been made. Each ion has the lowest form that any start reached. Other isomers weren't searched for, and may lie lower. The check that follows covers only the members that are marked as within it. On 16 measured thresholds of dissociative ionisation (of halomethanes, three hydrides and three carbonyls), ωB97M-V is off by a mean of 0.25 eV (2.1%), which passes the limit of 3% that was set beforehand, as do its trends."], "members": [{"member": "e⁻ + P(OMe) → P⁺ + OCH3 + 2 e⁻", "ωB97M-V": 13.56, "PBE0-D3(BJ)": 13.73, "r²SCAN-D4": 13.81, "B2GP-PLYP-D3(BJ)": 13.62, "CCSD(T)": 13.68}, {"member": "e⁻ + PH(OMe) → PH⁺ + OCH3 + 2 e⁻", "ωB97M-V": 13.33, "PBE0-D3(BJ)": 13.45, "r²SCAN-D4": 13.54, "B2GP-PLYP-D3(BJ)": 13.38, "CCSD(T)": 13.45}, {"member": "e⁻ + PH2(OMe) → PH2⁺ + OCH3 + 2 e⁻", "ωB97M-V": 13.05, "PBE0-D3(BJ)": 13.16, "r²SCAN-D4": 13.21, "B2GP-PLYP-D3(BJ)": 13.12, "CCSD(T)": 13.17}], "agreement": {"margin": 0.05, "all methods": {"on_each_member's_sign": {"agree": 3, "disagree": 0}, "on_each_pair's_order": {"agree": 3, "disagree": 0}}, "PBE0-D3(BJ) against ωB97M-V": {"on_each_member's_sign": {"agree": 3, "disagree": 0}, "on_each_pair's_order": {"agree": 3, "disagree": 0}, "mean_difference": 0.133, "mean_absolute_difference_as_percent_of_the_mean_size": 1.0, "mean_absolute_difference_in_changes_between_members_as_percent_of_their_mean_size": 11.8}, "r²SCAN-D4 against ωB97M-V": {"on_each_member's_sign": {"agree": 3, "disagree": 0}, "on_each_pair's_order": {"agree": 3, "disagree": 0}, "mean_difference": 0.207, "mean_absolute_difference_as_percent_of_the_mean_size": 1.6, "mean_absolute_difference_in_changes_between_members_as_percent_of_their_mean_size": 17.6}, "B2GP-PLYP-D3(BJ) against ωB97M-V": {"on_each_member's_sign": {"agree": 3, "disagree": 0}, "on_each_pair's_order": {"agree": 3, "disagree": 0}, "mean_difference": 0.06, "mean_absolute_difference_as_percent_of_the_mean_size": 0.5, "mean_absolute_difference_in_changes_between_members_as_percent_of_their_mean_size": 3.9}, "CCSD(T) against ωB97M-V": {"on_each_member's_sign": {"agree": 3, "disagree": 0}, "on_each_pair's_order": {"agree": 3, "disagree": 0}, "mean_difference": 0.12, "mean_absolute_difference_as_percent_of_the_mean_size": 0.9, "mean_absolute_difference_in_changes_between_members_as_percent_of_their_mean_size": 0.0}}}, {"quantity": "the threshold at 0 K of dissociative attachment, with the electron on what remains, in eV", "methods_and_checks": ["A threshold is the least energy that an electron has to bring for the parts at rest, with no barrier or resonance calculated, and a negative one means that the step gives out energy. Single points in PySCF, in a triple-zeta basis with diffuse functions (quadruple zeta for CCSD(T)), on ωB97X-D3(BJ) structures, with a shared spin–orbit shift and, unless the value is vertical, zero-point energy. A member may never have been made. Each ion has the lowest form that any start reached. Other isomers weren't searched for, and may lie lower. Thresholds of attachment aren't checked against measurements."], "members": [{"member": "e⁻ + P(OMe) → P⁻ + OCH3", "ωB97M-V": 2.53, "PBE0-D3(BJ)": 2.45, "r²SCAN-D4": 2.42, "B2GP-PLYP-D3(BJ)": 2.61, "CCSD(T)": 2.52}, {"member": "e⁻ + PH(OMe) → PH⁻ + OCH3", "ωB97M-V": 2.35, "PBE0-D3(BJ)": 2.24, "r²SCAN-D4": 2.17, "B2GP-PLYP-D3(BJ)": 2.42, "CCSD(T)": 2.35}, {"member": "e⁻ + PH2(OMe) → PH2⁻ + OCH3", "ωB97M-V": 2.15, "PBE0-D3(BJ)": 2.02, "r²SCAN-D4": 1.93, "B2GP-PLYP-D3(BJ)": 2.22, "CCSD(T)": 2.16}], "agreement": {"margin": 0.05, "all methods": {"on_each_member's_sign": {"agree": 3, "disagree": 0}, "on_each_pair's_order": {"agree": 3, "disagree": 0}}, "PBE0-D3(BJ) against ωB97M-V": {"on_each_member's_sign": {"agree": 3, "disagree": 0}, "on_each_pair's_order": {"agree": 3, "disagree": 0}, "mean_difference": -0.107, "mean_absolute_difference_as_percent_of_the_mean_size": 4.6, "mean_absolute_difference_in_changes_between_members_as_percent_of_their_mean_size": 13.2}, "r²SCAN-D4 against ωB97M-V": {"on_each_member's_sign": {"agree": 3, "disagree": 0}, "on_each_pair's_order": {"agree": 3, "disagree": 0}, "mean_difference": -0.17, "mean_absolute_difference_as_percent_of_the_mean_size": 7.3, "mean_absolute_difference_in_changes_between_members_as_percent_of_their_mean_size": 28.9}, "B2GP-PLYP-D3(BJ) against ωB97M-V": {"on_each_member's_sign": {"agree": 3, "disagree": 0}, "on_each_pair's_order": {"agree": 3, "disagree": 0}, "mean_difference": 0.0733, "mean_absolute_difference_as_percent_of_the_mean_size": 3.1, "mean_absolute_difference_in_changes_between_members_as_percent_of_their_mean_size": 2.6}, "CCSD(T) against ωB97M-V": {"on_each_member's_sign": {"agree": 3, "disagree": 0}, "on_each_pair's_order": {"agree": 3, "disagree": 0}, "mean_difference": 0.0, "mean_absolute_difference_as_percent_of_the_mean_size": 0.3, "mean_absolute_difference_in_changes_between_members_as_percent_of_their_mean_size": 5.3}}}]}